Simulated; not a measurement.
{"property": "segregation of a dopant, solute or vacancy to a planar fault", "host": "Ru", "host_structure": "hcp", "fault": "I2 stacking fault on (0 0 0 1)", "guest": "Pt on a site of Ru", "series": ["Guests on sites of Ru at the I2 stacking fault on (0 0 0 1) in hcp Ru"], "definition": "A segregation energy is that of the cell with the guest at a site, less that with it at the reference, 11.8 Å from the fault's middle. A negative one means that the fault binds the guest.", "method": "r²SCAN, with plane waves and PAW, in a fixed periodic cell of 144 sites, in which the faults lie 26 Å apart and the guest 9.4 Å from its images. The learned potential PET-MAD, which knows no charge, relaxed 15 starts, with the guest or its neighbours pushed off each site. r²SCAN relaxed every atom, from each ideal site, keeping each start's symmetry. The plane waves faded out smoothly about a cutoff of 570 eV, with Gaussian smearing of 0.2 eV, and energies are taken to zero width. It was relaxed on 4×4×1 k-points, and its energy is on 7×7×2. The DFT code's search for lower electronic states ran on each final structure, on the coarser mesh, and included magnetic ones. PBEsol and RPBE repeated the main sites as single points on r²SCAN's structures, at 360 and 360 eV. The structures were scaled by 0.996 for PBEsol and 1.011 for RPBE, which brings the pure host to that functional's own volume. There is no spin–orbit coupling, and no vibration or temperature. Neighbours are listed out to 3.22 Å, or to 1.22 times the nearest one's distance if that is more.", "known_errors": "No segregation energy has been checked directly. The changes that they imply in an intrinsic fault's energy missed their check against four measured alloys of Cu and Ag, with 5 to 10% of solute: all fell, as measured, but the median error was 75% (8 mJ/m²), and the three of Cu fell too far. Wider or longer cells, or denser k-meshes, moved the energies of ten substitutional solutes in nonmagnetic elemental metals by 0.005 eV (5%) on average, and at most by 0.02. Larger cells weren't tried in compounds. A search with three times the starts and no symmetry changed one of 13 cases drawn at random, none of them an interstitial, by over 0.01 eV. That was Ni in TiN, by 0.06, which can leave its site in several directions. A metal's expansion is an estimate, corrected by the finer mesh's stress and a guessed stiffness, and can differ by 0.05 Å from its relaxed structure's.", "segregation_energy_on_the_site_nearest_the_fault's_middle_eV": {"r2SCAN": -0.359, "PBEsol": -0.334, "RPBE": -0.326}, "sites": [{"height_ang": -1.11, "segregation_energy_eV": {"r2SCAN": -0.359, "PBEsol": -0.334, "RPBE": -0.326}, "r2SCAN": {"without_the_guest": {"stacking": "cubic", "neighbours_ang": "3 Ru at 2.643, 6 Ru at 2.704, 3 Ru at 2.720", "bader_charge_e": -0.01}, "neighbours_ang": "1 Ru at 2.684, 2 Ru at 2.690, 2 Ru at 2.724, 7 Ru at 2.742", "move_off_the_site_ang": 0.03, "bader_charge_e": -0.57, "segregation_on_the_coarser_mesh_eV": -0.363}}, {"height_ang": -3.25, "segregation_energy_eV": {"r2SCAN": -0.027, "PBEsol": -0.027, "RPBE": -0.025}, "r2SCAN": {"without_the_guest": {"stacking": "hexagonal", "neighbours_ang": "3 Ru at 2.627, 3 Ru at 2.643, 6 Ru at 2.704", "bader_charge_e": 0.01}, "neighbours_ang": "3 Ru at 2.672, 1 Ru at 2.684, 2 Ru at 2.690, 6 Ru at 2.719", "move_off_the_site_ang": 0.01, "bader_charge_e": -0.56, "segregation_on_the_coarser_mesh_eV": -0.025}}, {"height_ang": -5.36, "segregation_energy_eV": {"r2SCAN": 0.042}, "r2SCAN": {"without_the_guest": {"stacking": "hexagonal", "neighbours_ang": "3 Ru at 2.627, 3 Ru at 2.648, 6 Ru at 2.704", "bader_charge_e": 0.0}, "neighbours_ang": "3 Ru at 2.662, 3 Ru at 2.672, 6 Ru at 2.725", "move_off_the_site_ang": 0.01, "bader_charge_e": -0.56, "segregation_on_the_coarser_mesh_eV": 0.041}}, {"height_ang": -9.63, "segregation_energy_eV": {"r2SCAN": -0.025}, "r2SCAN": {"without_the_guest": {"stacking": "hexagonal", "neighbours_ang": "6 Ru at 2.643, 6 Ru at 2.704", "bader_charge_e": 0.0}, "neighbours_ang": "6 Ru at 2.675, 6 Ru at 2.723", "move_off_the_site_ang": 0.0, "bader_charge_e": -0.57, "segregation_on_the_coarser_mesh_eV": -0.03}}, {"height_ang": -11.76, "role": "the reference", "stands_at_eV": 0.0, "r2SCAN": {"without_the_guest": {"stacking": "hexagonal", "neighbours_ang": "6 Ru at 2.641, 6 Ru at 2.704", "bader_charge_e": 0.0}, "neighbours_ang": "6 Ru at 2.671, 6 Ru at 2.724", "move_off_the_site_ang": 0.0, "bader_charge_e": -0.57}}], "change_in_the_fault's_energy_for_each_percent_of_those_sites_mJ_per_m2": {"about": "It's an estimate for dilute guests spread at random, with no segregation. One part sums the energies on the 6 atomic planes of Ru nearest the fault, and is uncertain by about 3.8, from the reference alone. The other is from the fault's own stress, as each per cent changes the lattice by +0.041%, taken as alike along all axes.", "r2SCAN": -16.0, "its_parts": {"from_the_sites": -17.4}}, "relaxation_volume_at_the_reference_from_the_cell's_pressure_r2SCAN_ang3": 1.7, "clean_fault_r2SCAN": {"energy_mJ_per_m2": 661, "expansion_along_the_normal_ang": 0.08, "volume_for_each_site_ang3": 13.54}, "perfect_crystal_r2SCAN": {"space_group": "P6_3/mmc (194)", "unstrained_cell_to_which_the_indices_refer": {"a_ang": 2.704, "b_ang": 2.704, "c_ang": 4.263, "alpha": 90.0, "beta": 90.0, "gamma": 120.0}, "bulk_modulus_at_fixed_shape_and_sites_GPa": 338}, "structures_r2SCAN": {"about": "The atoms are those nearest the guest, in Å from it, with z along the fault's normal.", "cell_ang": [[8.113, -4.684, 0.0], [0.0, 9.368, 0.0], [-1.352, -0.781, 25.654]], "at_a_height_of_-1.11_ang": ["Pt 0.000 0.000 0.000", "Ru -1.351 -0.780 -2.184", "Ru 0.010 1.574 -2.182", "Ru 1.368 -0.779 -2.182", "Ru 0.016 -1.573 2.224", "Ru -1.354 0.801 2.224", "Ru 1.387 0.801 2.223", "Ru 1.364 2.377 -0.029", "Ru 2.740 -0.007 -0.029", "Ru 1.374 -2.372 -0.028", "Ru -1.367 2.376 -0.028", "Ru -1.378 -2.373 -0.029", "Ru -2.744 -0.007 -0.029", "Ru 0.009 -3.112 -2.164", "Ru -2.691 1.564 -2.164", "Ru -2.685 -1.550 2.197", "Ru 2.710 1.565 -2.165", "Ru 2.720 -1.550 2.195", "Ru 0.018 3.130 2.195", "Ru 0.008 0.004 -4.284", "Ru -1.347 -0.778 4.334", "Ru 0.007 1.566 4.333", "Ru 1.360 -0.777 4.333", "Ru -1.333 -3.888 2.204", "Ru -4.033 0.789 2.204", "Ru -1.344 3.909 -2.168", "Ru 2.714 -3.119 -2.168", "Ru 4.067 -0.775 -2.169", "Ru 1.367 -3.888 2.203", "Ru 1.362 3.910 -2.169"], "at_the_reference": ["Pt 0.000 0.000 0.000", "Ru 1.360 0.785 -2.157", "Ru 1.363 0.787 2.159", "Ru -0.001 -1.574 2.159", "Ru -0.005 -1.577 -2.157", "Ru -1.364 0.787 2.159", "Ru -1.368 0.784 -2.157", "Ru -1.359 -2.360 0.000", "Ru -2.723 0.003 0.000", "Ru 1.365 2.357 0.000", "Ru 2.724 0.003 0.000", "Ru 1.360 -2.360 0.000", "Ru -1.364 2.358 0.000", "Ru 2.700 -1.564 -2.130", "Ru -0.004 3.120 -2.130", "Ru 2.704 -1.562 2.131", "Ru -0.001 3.123 2.131", "Ru -2.706 -1.562 2.131", "Ru -2.709 -1.564 -2.130", "Ru -0.003 -0.002 -4.264", "Ru 0.002 0.001 4.270", "Ru 2.702 3.123 -2.133", "Ru 4.055 0.778 -2.133", "Ru -1.354 -3.906 2.135", "Ru 1.353 -3.906 2.134", "Ru 1.349 -3.909 -2.132", "Ru -4.060 0.781 2.135", "Ru -2.707 3.125 2.134", "Ru -2.711 3.123 -2.132", "Ru -4.056 -2.342 0.001"]}, "run_times": ["r²SCAN relaxation of the perfect crystal, in the DFT code (2 atoms): 19 s on 8 vCPUs (AMD EPYC).", "r²SCAN relaxation of a fault, with single points of it and of the perfect crystal, in the DFT code (12 atoms): 246 s on 16 vCPUs (AMD EPYC).", "a search of a guest's sites and forms on the learned potential PET-MAD (144 atoms): 43 s on 16 vCPUs (Intel Xeon).", "r²SCAN runs of the wide cell without a guest, in the DFT code, 2 runs (144 atoms): 170 to 395 s each on 16 vCPUs (AMD EPYC).", "r²SCAN relaxation and single point of a guest at one site, in the DFT code, 5 runs (144 atoms): 1,726 to 2,381 s each on 32 vCPUs (AMD EPYC).", "PBEsol search for the perfect crystal's volume, in the DFT code (2 atoms): 7 s on 8 vCPUs (AMD EPYC).", "PBEsol single points on r²SCAN's structures, in the DFT code, 3 runs (144 atoms): 888 to 1,011 s each on 16 vCPUs (AMD EPYC).", "RPBE search for the perfect crystal's volume, in the DFT code (2 atoms): 9 s on 8 vCPUs (AMD EPYC).", "RPBE single points on r²SCAN's structures, in the DFT code, 3 runs (144 atoms): 964 to 983 s each on 16 vCPUs (AMD EPYC)."]}